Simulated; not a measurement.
{"step": "CH3CHCH3* → CH3CCH3* + H*", "face": "tetragonal MoSi₂(110)", "about": "Part of a network of reactions for the thermal atomic layer deposition of MoSi2 on itself. The slab was cut from the crystal at rev-vdW-DF2's lattice (a = 3.215, c = 7.867 Å), and is 6.8 Å thick, with its lowest 50% of atoms held and Mo and Si outermost. In rev-vdW-DF2 its surface energy is 8% above that of the lowest face that was tried, (112), at chemical potentials midway between those of the film's equilibria with its two neighbouring solids. In rev-vdW-DF2's tests of this slab with Cl, CO and an adatom, a finer k-mesh than the energies' moved an energy of adsorption by up to 0.005 eV (0.2%), a wider cell (where the site was the same) by 0.007 eV (0.3%), and more held layers by 0.04 eV (2.1%), where the percentages are of those energies' mean size. The film is taken to be this form of the crystal, though it may grow in another, or be amorphous.", "method": "Plane-wave PAW DFT in our DFT code. rev-vdW-DF2 made the structures and vibrations, from starts that learned potentials proposed, and r²SCAN+rVV10, optB88-vdW and RPBE are single points on those structures. optB88-vdW is close kin to rev-vdW-DF2, so their agreement shows little, and RPBE has no dispersion, so it binds large fragments too weakly. A star marks what is adsorbed. Each fragment is alone in its cell on a clean face, where a film that grows is crowded and rough. Energies are electronic, with no zero-point energy unless they say so. The slab is Mo28Si56, with its lowest 42 atoms held, in a cell of 1.25 nm² by 25 Å, with a dipole correction. Its k-mesh is 2×2 shifted for structures and 3×3 for energies, which are extrapolated from a Gaussian smearing of 0.2 eV. Each energy had a search for lower electronic states. rev-vdW-DF2's also tested for a magnet, and the other methods have spin only where it found one. Wavenumbers are with the slab held still, so by the reduced mass the stretch of a bond to one of its atoms is too low, by up to about half where that atom is much the lighter. Reactants and products are each at their lowest found, and apart, from runs that aren't among those timed here. Atoms count as bonded within 1.22 times the sum of their covalent radii plus 0.1 Å, and hollows of different stacking aren't told apart.", "search": "The learned potential PET-MAD began 18 scans and 40 guesses with the bonds half made, and refined the lowest, which it also tried at 24 other places. Another learned potential climbed from 32 copies of the lowest tops. DFT tried 4 of the lowest paths, and a lower one may exist. Moves between sites and conformers are taken to be faster than the step. One calculator jumped between all these structures, which is the likely cause of any warning on its trajectory's energy.", "known_errors": ["Against 15 barriers of small molecules on Ru, Rh, Ir and NiAl, derived from measurements (three are those of functionals that match molecular beams, one of them RPBE), the mean absolute error was 0.41 eV (46% of the mean size) in rev-vdW-DF2, 0.50 (55%) in r²SCAN+rVV10, 0.35 (39%) in optB88-vdW and 0.16 (18%) in RPBE. On average rev-vdW-DF2 put the 7 from the gas 0.56 eV (77%) too low, the 5 splittings on the surface 0.29 eV (31%) too low and the 3 recombinations 0.28 eV (22%) too high. In rev-vdW-DF2, 29 differences between them of over 0.2 eV (0.87 on average) were 58% off, and 86% had the right sign. So rev-vdW-DF2 missed our pass mark (0.2 eV and 25%, with differences under 50% off and 85% right in sign). RPBE met it. Trends between faces are barely tested. No measured case had a halogen, a precursor or a large ligand, or was on Mo or a silicide.", "A random 162 steps were searched again on PET-MAD alone, about three times as hard and from another seed. In rev-vdW-DF2 its top was over 0.1 eV lower (about 14% of a typical barrier) in 24, and that much higher in 11. Only 10 of the lower ones were converged saddles that lead to the products, and those were at most 0.5 eV lower.", "As a test of the program alone, VASP made r²SCAN+rVV10 single points on the same structures for 1099 steps of smaller fragments without spin. Its barriers differed from our DFT code's by a mean 0.004 eV (0.6% of their mean size), and by at most 0.03."], "outcome": "The top is a saddle that was converged on DFT's forces, with a negative curvature along its mode. DFT relaxations from its two sides gave the structures before and after it. Those could stop at 0.05 eV/Å, so either may be a shelf and no true minimum.", "top_above_the_reactants_eV": {"rev-vdW-DF2": 0.68, "r²SCAN+rVV10": 0.81, "optB88-vdW": 0.73, "RPBE": 0.77, "range": "0.13 eV, 17% of their mean size (0.13 eV without RPBE)"}, "reaction_energy_eV": {"rev-vdW-DF2": 0.06, "r²SCAN+rVV10": 0.03, "optB88-vdW": 0.17, "RPBE": 0.37, "range": "0.34 eV, 216% of their mean size (0.14 eV without RPBE)", "signs": "too near zero to tell"}, "rates": {"about": "By transition-state theory, at kT/h over the highest in free energy of the top and the two sides, with no tunnelling, diffusion or count of equivalent paths. Where two fragments meet, a constant is per site, and is to be multiplied by both coverages. The adsorbate's atoms vibrate harmonically on a rigid slab, with imaginary modes and those under 50 cm⁻¹ raised to that, which understates the entropy of what is loosely bound.", "°C": [200, 300, 400], "forward": {"rev-vdW-DF2_zero_point_change_to_the_top_eV": -0.15, "rev-vdW-DF2_prefactor_over_the_top_at_300_°C_per_s": "4.5e+12", "log10_rate_constant_per_s": {"rev-vdW-DF2": [7.0, 8.0, 8.8], "r²SCAN+rVV10": [5.6, 6.9, 7.8], "optB88-vdW": [6.4, 7.6, 8.4], "RPBE": [5.9, 7.2, 8.0], "range": [1.4, 1.1, 1.0], "range_without_RPBE": [1.4, 1.1, 1.0]}}, "backward": {"rev-vdW-DF2_zero_point_change_to_the_top_eV": 0.04, "rev-vdW-DF2_prefactor_over_the_top_at_300_°C_per_s": "3.7e+12", "log10_rate_constant_per_s": {"rev-vdW-DF2": [5.5, 6.8, 7.6], "r²SCAN+rVV10": [3.9, 5.4, 6.4], "optB88-vdW": [6.1, 7.3, 8.1], "RPBE": [7.8, 8.7, 9.2], "range": [3.9, 3.3, 2.8], "range_without_RPBE": [2.2, 1.9, 1.7]}}}, "in_rev-vdW-DF2": {"apart": {"CH3CHCH3*": "C to 1 Si", "CH3CCH3*": "H to 1 Mo (×2); C to 2 Si", "H*": "H to 1 Mo"}, "along_the_path": {"before": {"eV_against_the_top_on_the_structures_mesh": -0.63, "parting_C5–H6_Å": 1.15, "bonded": "C to 1 Si"}, "top": {"eV_against_the_top_on_the_structures_mesh": 0.0, "parting_C5–H6_Å": 1.86, "bonded": "C to 1 Mo and 1 Si; H to 1 Mo"}, "after": {"eV_against_the_top_on_the_structures_mesh": -0.06, "parting_C5–H6_Å": 2.38, "bonded": "C to 1 Mo and 1 Si; H to 1 Mo"}}, "at_the_top": {"bonds_to_the_slab_Å": {"C5–Si(s)": [1.91], "C5–Mo(s)": [2.5], "H6–Mo(s)": [1.75]}, "own_bonds_Å": {"C1–C5": 1.52, "C5–C7": 1.52}, "bader_charge_e": -0.94, "bader_charges_e": {"C1": 0.03, "C5": -0.74, "C7": 0.03}, "work_function_eV": {"clean": 4.45, "with_it": 4.27}, "d_band_centre_of_the_bonded_atoms_when_clean_eV": -0.11, "largest_move_of_a_slab_atom_Å": 0.49, "wavenumbers_cm-1": "571i 108 128 140 199 248 266 314 421 459 510 880 923 958 1018 1109 1122 1343 1360 1388 1411 1414 1431 1767 2890 2892 2947 2947 2958 2959", "structure_Å": "C1 0.00 0.00 2.90; H2 -0.91 0.25 3.47; H3 0.28 0.91 2.34; H4 0.81 -0.20 3.62; C5 -0.21 -1.22 2.02; H6 -2.02 -0.91 1.73; C7 -0.45 -2.43 2.90; H8 -1.38 -2.33 3.49; H9 0.39 -2.54 3.62; H10 -0.53 -3.38 2.34; Si(s) 0.91 -1.44 0.49; Mo(s) -1.68 -0.94 0.01"}}, "run_times": ["a search for a fragment's poses with the learned potential PET-MAD (94 atoms): 535 s on 16 vCPUs (Intel Xeon).", "a search for a step's saddles with the learned potential PET-MAD (94 atoms): 1,965 s on 16 vCPUs (Intel Xeon).", "rev-vdW-DF2 search for a saddle and its ends in our DFT code, with the learned potential PET-MAD choosing the steps, 2 runs (94 atoms): 603 to 3,208 s each on 16 vCPUs (AMD EPYC, Intel Xeon).", "rev-vdW-DF2 relaxation of a slab in our DFT code (84 atoms): 23 s on 16 vCPUs (AMD EPYC).", "rev-vdW-DF2 single point on a slab in our DFT code, with a search for lower electronic states, 3 runs (84 to 94 atoms): 23 to 672 s each on 16 vCPUs (AMD EPYC, Intel Xeon).", "r²SCAN+rVV10 single point on a slab in our DFT code, with a search for lower electronic states, 2 runs (84 to 94 atoms): 89 to 131 s each on 16 vCPUs (AMD EPYC).", "optB88-vdW single point on a slab in our DFT code, with a search for lower electronic states, 2 runs (84 to 94 atoms): 34 to 114 s each on 16 vCPUs (AMD EPYC, Intel Xeon).", "RPBE single point on a slab in our DFT code, with a search for lower electronic states, 2 runs (84 to 94 atoms): 37 to 98 s each on 16 vCPUs (AMD EPYC, Intel Xeon).", "searches for saddles and their ends with a learned potential, and not DFT (94 atoms): 23 s on one shared H100.", "rev-vdW-DF2 force constants of an adsorbate by finite differences in our DFT code, 2 runs (94 atoms): 391 to 568 s each on 16 vCPUs (AMD EPYC, Intel Xeon)."]}